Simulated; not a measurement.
{"material": "amorphous Hf₀.₇Nd₀.₃O₁.₃₅N₀.₃₄ on 4H-SiC", "family": "amorphous insulators on GaN and silicon carbide", "design": {"channel": "4H-SiC", "host": "Hf", "guest": "Nd", "share": 0.3, "nitrogen": 0.2}, "what": "one periodic stack of partly crystallised Hf₀.₇Nd₀.₃O₁.₃₅N₀.₃₄ and 4H-SiC(0001), with two interfaces", "formula": "Hf24Nd10C120H24N14O54Si120", "method": "Quenched from the melt with the learned potential PET-MAD, and partly relaxed in r²SCAN (our DFT code) with the channel's inner planes held. The barriers use this stack's line-up, HSE06 edges for the channel, and dielectric-dependent PBE0 edges for the vibrating glass. The channel is two mirrored halves, whose backs are capped with hydrogen and face each other across a gap.", "check_against_measurements": {"summary": "Barriers for holes were compared with 18 photoemission values from three groups, mostly of simple oxides on GaN. A change of insulator within one group's values was 0.63 eV off, against 1.03 eV for predicting no change, but among the metal oxides alone it was hardly better than predicting no change. Barriers for electrons failed the same check (1.6 eV off, no better than no change), and oxynitrides, the interface's own dipole and the other properties are unchecked.", "properties": {"barrier for holes": {"bar": "missed, with an error in a change of 0.63 eV, where 0.5 was allowed and predicting no change gives 1.03", "least_change_taken_as_resolved": "0.65 eV"}}, "failed": {"barrier for electrons": "an error in a change of 1.63 eV, against a bar of 0.50 and 1.60 for predicting no change"}}, "known_limit": "Against 12 measured cases on GaN and SiC, ten of this method's conduction edges were within about 0.8 eV, as often high as low. MgO's was about 3 eV too low, and that of an oxide of Al and Ti 1.5 eV too high. So a change in the barrier for electrons between insulators was no better than predicting none. Where our DFT code holds a lanthanide's 4f shell in the core, it uses pslibrary's PAW files with an added f projector. That projector was set by agreement with VASP, so a repeat in VASP isn't wholly independent.", "caveats": ["The learned potential treated Nd as La. DFT has Nd with its 4f shell in the core, so the edges leave out any 4f levels.", "By our own rule, a cell is partly crystallised if its cations' strongest Bragg peak is over half a perfect crystal's. Glassy ones have 0.15 to 0.4 of it, and some lie between.", "The hybrid's gaps of these glasses can miss those of real films by about 2 eV either way. Silica's is 9.9 eV against a measured 8.9 (Afanas'ev and Stesmans, 2000), and MgO's barriers on GaN are 2.3 eV for holes and 0.1 for electrons, against a measured 1.2 and 2.8 (Supardan and colleagues, 2019)."], "against_photoemission": "This very pair wasn't compared. In the check's HfO₂ on 4H-SiC, the insulator's conduction edge over the channel's valence edge is 0.23 eV above one group's measured value, and the barrier for holes is 0.57 eV above one group's measured value. Nitrogen moves the valence edge, and this design may miss by another amount.", "quench_ps": 13.8, "partly_crystallised": true, "strongest_bragg_peak_of_the_cations": 0.586, "barriers_ev": {"electrons": 0.215, "holes": 1.286}, "r2scan_gap_at_one_k_point_ev": 2.588, "largest_force_left_ev_angstrom": 0.228, "structure_from_learned_potential": {"lattice_angstrom": [[9.228, 5.328, 0.0], [-9.228, 5.328, 0.0], [0.0, 0.0, 44.514]], "sites_fractional": [["Si", 0.9977, 0.4964, 0.6168], ["Si", 0.1644, 0.8377, 0.6188], ["Si", 0.9961, 0.9969, 0.6143], ["Si", 0.1675, 0.3317, 0.6148], ["Si", 0.3319, 0.6641, 0.6163], ["Si", 0.3315, 0.1649, 0.6151], ["Si", 0.4977, 0.4968, 0.6151], ["Si", 0.6613, 0.8275, 0.6157], ["Si", 0.4987, 0.9974, 0.615], ["Si", 0.6654, 0.3321, 0.615], ["Si", 0.8314, 0.6643, 0.6154], ["Si", 0.83, 0.1646, 0.6157], ["C", 0.1649, 0.6669, 0.6039], ["C", 0.3326, 0.9989, 0.602], ["C", 0.1645, 0.1636, 0.6011], ["C", 0.3329, 0.4995, 0.6013], ["C", 0.4973, 0.8303, 0.6017], ["C", 0.4981, 0.3316, 0.6014], ["C", 0.6638, 0.6635, 0.6014], ["C", 0.8283, 0.9967, 0.602], ["C", 0.6648, 0.1646, 0.6012], ["C", 0.8331, 0.4982, 0.6015], ["C", 0.9981, 0.8316, 0.6014], ["C", 0.9986, 0.331, 0.602], ["Si", 0.1661, 0.6669, 0.5602], ["Si", 0.3329, 0.9995, 0.5594], ["Si", 0.1663, 0.1659, 0.5588], ["Si", 0.3334, 0.5003, 0.559], ["Si", 0.4994, 0.8326, 0.5591], ["Si", 0.4997, 0.3331, 0.5589], ["Si", 0.6661, 0.6661, 0.559], ["Si", 0.8321, 0.9993, 0.5591], ["Si", 0.6664, 0.1664, 0.5589], ["Si", 0.8337, 0.4998, 0.5592], ["Si", 0.0001, 0.8329, 0.5592], ["Si", 0.9995, 0.3331, 0.5593], ["C", 0.1667, 0.5, 0.5451], ["C", 0.3333, 0.8333, 0.5451], ["C", 0.1667, 1.0, 0.5451], ["C", 0.3333, 0.3333, 0.5451], ["C", 0.5, 0.6667, 0.5451], ["C", 0.5, 0.1667, 0.5451], ["C", 0.6667, 0.5, 0.5451], ["C", 0.8333, 0.8333, 0.5451], ["C", 0.6667, 1.0, 0.5451], ["C", 0.8333, 0.3333, 0.5451], ["C", 0.0, 0.6667, 0.5451], ["C", 0.0, 0.1667, 0.5451], ["Si", 0.1667, 0.5, 0.5025], ["Si", 0.3333, 0.8333, 0.5025], ["Si", 0.1667, 1.0, 0.5025], ["Si", 0.3333, 0.3333, 0.5025], ["Si", 0.5, 0.6667, 0.5025], ["Si", 0.5, 0.1667, 0.5025], ["Si", 0.6667, 0.5, 0.5025], ["Si", 0.8333, 0.8333, 0.5025], ["Si", 0.6667, 1.0, 0.5025], ["Si", 0.8333, 0.3333, 0.5025], ["Si", 0.0, 0.6667, 0.5025], ["Si", 0.0, 0.1667, 0.5025], ["C", 0.1667, 0.6667, 0.4883], ["C", 0.3333, 0.0, 0.4883], ["C", 0.1667, 0.1667, 0.4883], ["C", 0.3333, 0.5, 0.4883], ["C", 0.5, 0.8333, 0.4883], ["C", 0.5, 0.3333, 0.4883], ["C", 0.6667, 0.6667, 0.4883], ["C", 0.8333, 0.0, 0.4883], ["C", 0.6667, 0.1667, 0.4883], ["C", 0.8333, 0.5, 0.4883], ["C", 0.0, 0.8333, 0.4883], ["C", 0.0, 0.3333, 0.4883], ["Si", 0.1667, 0.6667, 0.4459], ["Si", 0.3333, 0.0, 0.4459], ["Si", 0.1667, 0.1667, 0.4459], ["Si", 0.3333, 0.5, 0.4459], ["Si", 0.5, 0.8333, 0.4459], ["Si", 0.5, 0.3333, 0.4459], ["Si", 0.6667, 0.6667, 0.4459], ["Si", 0.8333, 0.0, 0.4459], ["Si", 0.6667, 0.1667, 0.4459], ["Si", 0.8333, 0.5, 0.4459], ["Si", 0.0, 0.8333, 0.4459], ["Si", 0.0, 0.3333, 0.4459], ["C", 1.0, 0.5, 0.4319], ["C", 0.1667, 0.8333, 0.4319], ["C", 0.0, 0.0, 0.4319], ["C", 0.1667, 0.3333, 0.4319], ["C", 0.3333, 0.6667, 0.4319], ["C", 0.3333, 0.1667, 0.4319], ["C", 0.5, 0.5, 0.4319], ["C", 0.6667, 0.8333, 0.4319], ["C", 0.5, 1.0, 0.4319], ["C", 0.6667, 0.3333, 0.4319], ["C", 0.8333, 0.6667, 0.4319], ["C", 0.8333, 0.1667, 0.4319], ["Si", 1.0, 0.5, 0.3894], ["Si", 0.1667, 0.8333, 0.3894], ["Si", 0.0, 0.0, 0.3894], ["Si", 0.1667, 0.3333, 0.3894], ["Si", 0.3333, 0.6667, 0.3894], ["Si", 0.3333, 0.1667, 0.3894], ["Si", 0.5, 0.5, 0.3894], ["Si", 0.6667, 0.8333, 0.3894], ["Si", 0.5, 1.0, 0.3894], ["Si", 0.6667, 0.3333, 0.3894], ["Si", 0.8333, 0.6667, 0.3894], ["Si", 0.8333, 0.1667, 0.3894], ["C", 0.1667, 0.6667, 0.3752], ["C", 0.3333, 0.0, 0.3752], ["C", 0.1667, 0.1667, 0.3752], ["C", 0.3333, 0.5, 0.3752], ["C", 0.5, 0.8333, 0.3752], ["C", 0.5, 0.3333, 0.3752], ["C", 0.6667, 0.6667, 0.3752], ["C", 0.8333, 0.0, 0.3752], ["C", 0.6667, 0.1667, 0.3752], ["C", 0.8333, 0.5, 0.3752], ["C", 0.0, 0.8333, 0.3752], ["C", 0.0, 0.3333, 0.3752], ["H", 0.1667, 0.6667, 0.3512], ["H", 0.3333, 0.0, 0.3512], ["H", 0.1667, 0.1667, 0.3512], ["H", 0.3333, 0.5, 0.3512], ["H", 0.5, 0.8333, 0.3512], ["H", 0.5, 0.3333, 0.3512], ["H", 0.6667, 0.6667, 0.3512], ["H", 0.8333, 0.0, 0.3512], ["H", 0.6667, 0.1667, 0.3512], ["H", 0.8333, 0.5, 0.3512], ["H", 0.0, 0.8333, 0.3512], ["H", 0.0, 0.3333, 0.3512], ["Si", 0.0017, 0.502, 0.9995], ["Si", 0.1653, 0.8355, 0.0007], ["Si", 0.0024, 0.0036, 0.9988], ["Si", 0.1678, 0.3327, 0.0009], ["Si", 0.3361, 0.6729, 0.0006], ["Si", 0.3355, 0.1708, 0.9996], ["Si", 0.4995, 0.5026, 0.0001], ["Si", 0.6667, 0.8361, 0.9999], ["Si", 0.5039, 0.0063, 0.0007], ["Si", 0.6657, 0.338, 0.9982], ["Si", 0.8294, 0.6678, 0.0013], ["Si", 0.8369, 0.172, 0.9986], ["C", 0.1676, 0.6699, 0.0139], ["C", 0.3332, 0.0022, 0.0136], ["C", 0.1682, 0.167, 0.0143], ["C", 0.3337, 0.5036, 0.0138], ["C", 0.5018, 0.838, 0.0146], ["C", 0.4999, 0.3362, 0.014], ["C", 0.6646, 0.6685, 0.0145], ["C", 0.8351, 0.0029, 0.013], ["C", 0.6696, 0.1727, 0.0132], ["C", 0.8339, 0.5016, 0.0136], ["C", 0.9994, 0.8355, 0.0138], ["C", 0.0022, 0.3366, 0.0141], ["Si", 0.1667, 0.6671, 0.0566], ["Si", 0.3332, 0.0004, 0.0565], ["Si", 0.1668, 0.1665, 0.0566], ["Si", 0.3334, 0.5006, 0.0565], ["Si", 0.5005, 0.8342, 0.0568], ["Si", 0.5, 0.3338, 0.0564], ["Si", 0.6661, 0.6669, 0.0568], ["Si", 0.8338, 0.0007, 0.056], ["Si", 0.6676, 0.1681, 0.056], ["Si", 0.8332, 0.4996, 0.0563], ["Si", 1.0, 0.8339, 0.0566], ["Si", 0.0, 0.3338, 0.0564], ["C", 0.1667, 0.5, 0.0706], ["C", 0.3333, 0.8333, 0.0706], ["C", 0.1667, 1.0, 0.0706], ["C", 0.3333, 0.3333, 0.0706], ["C", 0.5, 0.6667, 0.0706], ["C", 0.5, 0.1667, 0.0706], ["C", 0.6667, 0.5, 0.0706], ["C", 0.8333, 0.8333, 0.0706], ["C", 0.6667, 1.0, 0.0706], ["C", 0.8333, 0.3333, 0.0706], ["C", 0.0, 0.6667, 0.0706], ["C", 0.0, 0.1667, 0.0706], ["Si", 0.1667, 0.5, 0.1131], ["Si", 0.3333, 0.8333, 0.1131], ["Si", 0.1667, 1.0, 0.1131], ["Si", 0.3333, 0.3333, 0.1131], ["Si", 0.5, 0.6667, 0.1131], ["Si", 0.5, 0.1667, 0.1131], ["Si", 0.6667, 0.5, 0.1131], ["Si", 0.8333, 0.8333, 0.1131], ["Si", 0.6667, 1.0, 0.1131], ["Si", 0.8333, 0.3333, 0.1131], ["Si", 0.0, 0.6667, 0.1131], ["Si", 0.0, 0.1667, 0.1131], ["C", 0.1667, 0.6667, 0.1273], ["C", 0.3333, 0.0, 0.1273], ["C", 0.1667, 0.1667, 0.1273], ["C", 0.3333, 0.5, 0.1273], ["C", 0.5, 0.8333, 0.1273], ["C", 0.5, 0.3333, 0.1273], ["C", 0.6667, 0.6667, 0.1273], ["C", 0.8333, 0.0, 0.1273], ["C", 0.6667, 0.1667, 0.1273], ["C", 0.8333, 0.5, 0.1273], ["C", 0.0, 0.8333, 0.1273], ["C", 0.0, 0.3333, 0.1273], ["Si", 0.1667, 0.6667, 0.1697], ["Si", 0.3333, 0.0, 0.1697], ["Si", 0.1667, 0.1667, 0.1697], ["Si", 0.3333, 0.5, 0.1697], ["Si", 0.5, 0.8333, 0.1697], ["Si", 0.5, 0.3333, 0.1697], ["Si", 0.6667, 0.6667, 0.1697], ["Si", 0.8333, 0.0, 0.1697], ["Si", 0.6667, 0.1667, 0.1697], ["Si", 0.8333, 0.5, 0.1697], ["Si", 0.0, 0.8333, 0.1697], ["Si", 0.0, 0.3333, 0.1697], ["C", 1.0, 0.5, 0.1837], ["C", 0.1667, 0.8333, 0.1837], ["C", 0.0, 0.0, 0.1837], ["C", 0.1667, 0.3333, 0.1837], ["C", 0.3333, 0.6667, 0.1837], ["C", 0.3333, 0.1667, 0.1837], ["C", 0.5, 0.5, 0.1837], ["C", 0.6667, 0.8333, 0.1837], ["C", 0.5, 1.0, 0.1837], ["C", 0.6667, 0.3333, 0.1837], ["C", 0.8333, 0.6667, 0.1837], ["C", 0.8333, 0.1667, 0.1837], ["Si", 1.0, 0.5, 0.2263], ["Si", 0.1667, 0.8333, 0.2263], ["Si", 0.0, 0.0, 0.2263], ["Si", 0.1667, 0.3333, 0.2263], ["Si", 0.3333, 0.6667, 0.2263], ["Si", 0.3333, 0.1667, 0.2263], ["Si", 0.5, 0.5, 0.2263], ["Si", 0.6667, 0.8333, 0.2263], ["Si", 0.5, 1.0, 0.2263], ["Si", 0.6667, 0.3333, 0.2263], ["Si", 0.8333, 0.6667, 0.2263], ["Si", 0.8333, 0.1667, 0.2263], ["C", 0.1667, 0.6667, 0.2404], ["C", 0.3333, 0.0, 0.2404], ["C", 0.1667, 0.1667, 0.2404], ["C", 0.3333, 0.5, 0.2404], ["C", 0.5, 0.8333, 0.2404], ["C", 0.5, 0.3333, 0.2404], ["C", 0.6667, 0.6667, 0.2404], ["C", 0.8333, 0.0, 0.2404], ["C", 0.6667, 0.1667, 0.2404], ["C", 0.8333, 0.5, 0.2404], ["C", 0.0, 0.8333, 0.2404], ["C", 0.0, 0.3333, 0.2404], ["H", 0.1667, 0.6667, 0.2645], ["H", 0.3333, 0.0, 0.2645], ["H", 0.1667, 0.1667, 0.2645], ["H", 0.3333, 0.5, 0.2645], ["H", 0.5, 0.8333, 0.2645], ["H", 0.5, 0.3333, 0.2645], ["H", 0.6667, 0.6667, 0.2645], ["H", 0.8333, 0.0, 0.2645], ["H", 0.6667, 0.1667, 0.2645], ["H", 0.8333, 0.5, 0.2645], ["H", 0.0, 0.8333, 0.2645], ["H", 0.0, 0.3333, 0.2645], ["O", 0.2703, 0.9475, 0.91], ["O", 0.8243, 0.6682, 0.9644], ["O", 0.6567, 0.8281, 0.9633], ["N", 0.9604, 0.975, 0.71], ["Nd", 0.3182, 0.8297, 0.6895], ["O", 0.6025, 0.734, 0.8485], ["O", 0.0159, 0.0072, 0.962], ["Hf", 0.8225, 0.8197, 0.6795], ["O", 0.593, 0.8775, 0.7906], ["N", 0.6769, 0.3837, 0.7089], ["Nd", 0.8198, 0.3522, 0.8766], ["O", 0.508, 0.9947, 0.6524], ["N", 0.4995, 0.5684, 0.7722], ["O", 0.1747, 0.3328, 0.6511], ["Nd", 0.2092, 0.7681, 0.8247], ["O", 0.9713, 0.4812, 0.7162], ["O", 0.3099, 0.2292, 0.9071], ["Hf", 0.4789, 0.3191, 0.6843], ["O", 0.9105, 0.6026, 0.9002], ["O", 0.0081, 0.9791, 0.9004], ["N", 0.2777, 0.2113, 0.7108], ["Hf", 0.5429, 0.8727, 0.8659], ["O", 0.1856, 0.9696, 0.8385], ["O", 0.5902, 0.2568, 0.8206], ["O", 0.2559, 0.6694, 0.7781], ["N", 0.1824, 0.9033, 0.7193], ["N", 0.664, 0.3322, 0.6539], ["O", 0.8762, 0.9073, 0.8234], ["O", 0.3309, 0.6887, 0.8527], ["O", 0.6529, 0.7556, 0.7093], ["Hf", 0.5632, 0.073, 0.8006], ["O", 0.5195, 0.8886, 0.7295], ["O", 0.4908, 0.4894, 0.6529], ["O", 0.717, 0.0722, 0.873], ["N", 0.1698, 0.866, 0.6566], ["Hf", 0.7786, 0.339, 0.7435], ["O", 0.859, 0.6786, 0.7128], ["O", 0.3695, 0.2677, 0.7701], ["N", 0.8277, 0.6634, 0.6536], ["Nd", 0.0265, 0.2897, 0.6873], ["Hf", 0.6917, 0.7619, 0.8062], ["Nd", 0.7652, 0.9925, 0.7414], ["Hf", 0.6669, 0.5753, 0.7385], ["O", 0.787, 0.7809, 0.7632], ["Nd", 0.8153, 0.0332, 0.9226], ["O", 0.1082, 0.3277, 0.7474], ["O", 0.3437, 0.6881, 0.9633], ["O", 0.7035, 0.5821, 0.8206], ["Hf", 0.9993, 0.8488, 0.7435], ["N", 0.6927, 0.4424, 0.7689], ["N", 0.4918, 0.8356, 0.9095], ["O", 0.9788, 0.3076, 0.9032], ["Hf", 0.1113, 0.4213, 0.9355], ["O", 0.1688, 0.3226, 0.9643], ["O", 0.0119, 0.7283, 0.7808], ["O", 0.4975, 0.506, 0.9628], ["O", 0.6531, 0.8104, 0.6533], ["Hf", 0.4409, 0.7229, 0.7581], ["O", 0.2948, 0.5376, 0.9142], ["Nd", 0.401, 0.1463, 0.8647], ["O", 0.821, 0.1639, 0.653], ["Nd", 0.1189, 0.1011, 0.8134], ["Hf", 0.9713, 0.6577, 0.9414], ["O", 0.3449, 0.6637, 0.6536], ["O", 0.4585, 0.9685, 0.8391], ["O", 0.7902, 0.1875, 0.7117], ["Hf", 0.1536, 0.0225, 0.6822], ["Hf", 0.3211, 0.3828, 0.7401], ["O", 0.3908, 0.0054, 0.7777], ["Hf", 0.3639, 0.8642, 0.9371], ["N", 0.3556, 0.315, 0.8342], ["Hf", 0.5254, 0.6746, 0.9314], ["Hf", 0.1719, 0.0484, 0.9292], ["Hf", 0.5058, 0.3476, 0.9317], ["Hf", 0.3244, 0.0847, 0.7426], ["O", 0.9877, 0.4826, 0.6543], ["O", 0.5011, 0.0099, 0.9638], ["O", 0.1283, 0.0267, 0.7669], ["Nd", 0.8487, 0.7663, 0.8732], ["O", 0.7156, 0.1598, 0.769], ["O", 0.6511, 0.3484, 0.9619], ["O", 0.3276, 0.1722, 0.6522], ["O", 0.7156, 0.7921, 0.9074], ["O", 0.943, 0.4368, 0.7763], ["Hf", 0.6484, 0.1632, 0.6786], ["Hf", 0.5142, 0.3942, 0.8022], ["O", 0.9864, 0.9949, 0.6517], ["O", 0.9531, 0.5467, 0.8386], ["Hf", 0.1174, 0.5174, 0.7487], ["O", 0.1593, 0.8322, 0.9618], ["N", 0.3099, 0.5883, 0.7208], ["Nd", 0.3663, 0.4989, 0.867], ["N", 0.0124, 0.5131, 0.9602], ["O", 0.5352, 0.5175, 0.9054], ["O", 0.4638, 0.1102, 0.7037], ["Hf", 0.8657, 0.5508, 0.7997], ["O", 0.8489, 0.181, 0.9625], ["Hf", 0.8465, 0.5187, 0.6801], ["O", 0.3404, 0.1755, 0.9622], ["O", 0.5982, 0.29, 0.8984], ["N", 0.4895, 0.4806, 0.7106], ["Hf", 0.4732, 0.6284, 0.684]]}, "structure_after_r2scan": {"lattice_angstrom": [[9.228, 5.328, 0.0], [-9.228, 5.328, 0.0], [0.0, 0.0, 44.514]], "sites_fractional": [["Si", 0.9995, 0.4949, 0.6168], ["Si", 0.1666, 0.8361, 0.619], ["Si", 0.9979, 0.9955, 0.6147], ["Si", 0.1684, 0.3298, 0.6155], ["Si", 0.3337, 0.6633, 0.6168], ["Si", 0.3327, 0.1636, 0.6152], ["Si", 0.4983, 0.4953, 0.6152], ["Si", 0.6634, 0.8265, 0.6161], ["Si", 0.5005, 0.9963, 0.6151], ["Si", 0.6665, 0.3307, 0.6155], ["Si", 0.8327, 0.6631, 0.6156], ["Si", 0.8323, 0.1638, 0.6158], ["C", 0.1665, 0.6656, 0.6041], ["C", 0.3344, 0.9979, 0.602], ["C", 0.1656, 0.1624, 0.6014], ["C", 0.3334, 0.4982, 0.6017], ["C", 0.4991, 0.8293, 0.6019], ["C", 0.4992, 0.3306, 0.6015], ["C", 0.6649, 0.6624, 0.6016], ["C", 0.8303, 0.9959, 0.6023], ["C", 0.6665, 0.1638, 0.6014], ["C", 0.8344, 0.497, 0.6017], ["C", 0.9996, 0.8305, 0.6016], ["C", 0.0002, 0.33, 0.602], ["Si", 0.1665, 0.6667, 0.5603], ["Si", 0.3331, 0.9993, 0.5595], ["Si", 0.1664, 0.1657, 0.559], ["Si", 0.3333, 0.5, 0.5592], ["Si", 0.4997, 0.8323, 0.5593], ["Si", 0.4999, 0.3328, 0.5591], ["Si", 0.6662, 0.6659, 0.5592], ["Si", 0.8324, 0.999, 0.5593], ["Si", 0.6666, 0.1663, 0.5591], ["Si", 0.8338, 0.4995, 0.5593], ["Si", 0.0004, 0.8326, 0.5594], ["Si", 0.9999, 0.3329, 0.5594], ["C", 0.1667, 0.5, 0.5451], ["C", 0.3333, 0.8333, 0.5451], ["C", 0.1667, 1.0, 0.5451], ["C", 0.3333, 0.3333, 0.5451], ["C", 0.5, 0.6667, 0.5451], ["C", 0.5, 0.1667, 0.5451], ["C", 0.6667, 0.5, 0.5451], ["C", 0.8333, 0.8333, 0.5451], ["C", 0.6667, 1.0, 0.5451], ["C", 0.8333, 0.3333, 0.5451], ["C", 0.0, 0.6667, 0.5451], ["C", 0.0, 0.1667, 0.5451], ["Si", 0.1667, 0.5, 0.5025], ["Si", 0.3333, 0.8333, 0.5025], ["Si", 0.1667, 1.0, 0.5025], ["Si", 0.3333, 0.3333, 0.5025], ["Si", 0.5, 0.6667, 0.5025], ["Si", 0.5, 0.1667, 0.5025], ["Si", 0.6667, 0.5, 0.5025], ["Si", 0.8333, 0.8333, 0.5025], ["Si", 0.6667, 1.0, 0.5025], ["Si", 0.8333, 0.3333, 0.5025], ["Si", 0.0, 0.6667, 0.5025], ["Si", 0.0, 0.1667, 0.5025], ["C", 0.1667, 0.6667, 0.4883], ["C", 0.3333, 0.0, 0.4883], ["C", 0.1667, 0.1667, 0.4883], ["C", 0.3333, 0.5, 0.4883], ["C", 0.5, 0.8333, 0.4883], ["C", 0.5, 0.3333, 0.4883], ["C", 0.6667, 0.6667, 0.4883], ["C", 0.8333, 0.0, 0.4883], ["C", 0.6667, 0.1667, 0.4883], ["C", 0.8333, 0.5, 0.4883], ["C", 0.0, 0.8333, 0.4883], ["C", 0.0, 0.3333, 0.4883], ["Si", 0.1667, 0.6667, 0.4459], ["Si", 0.3333, 0.0, 0.4459], ["Si", 0.1667, 0.1667, 0.4459], ["Si", 0.3333, 0.5, 0.4459], ["Si", 0.5, 0.8333, 0.4459], ["Si", 0.5, 0.3333, 0.4459], ["Si", 0.6667, 0.6667, 0.4459], ["Si", 0.8333, 0.0, 0.4459], ["Si", 0.6667, 0.1667, 0.4459], ["Si", 0.8333, 0.5, 0.4459], ["Si", 0.0, 0.8333, 0.4459], ["Si", 0.0, 0.3333, 0.4459], ["C", 1.0, 0.5, 0.4319], ["C", 0.1667, 0.8333, 0.4319], ["C", 0.0, 0.0, 0.4319], ["C", 0.1667, 0.3333, 0.4319], ["C", 0.3333, 0.6667, 0.4319], ["C", 0.3333, 0.1667, 0.4319], ["C", 0.5, 0.5, 0.4319], ["C", 0.6667, 0.8333, 0.4319], ["C", 0.5, 1.0, 0.4319], ["C", 0.6667, 0.3333, 0.4319], ["C", 0.8333, 0.6667, 0.4319], ["C", 0.8333, 0.1667, 0.4319], ["Si", 1.0, 0.5, 0.3894], ["Si", 0.1667, 0.8333, 0.3894], ["Si", 0.0, 0.0, 0.3894], ["Si", 0.1667, 0.3333, 0.3894], ["Si", 0.3333, 0.6667, 0.3894], ["Si", 0.3333, 0.1667, 0.3894], ["Si", 0.5, 0.5, 0.3894], ["Si", 0.6667, 0.8333, 0.3894], ["Si", 0.5, 1.0, 0.3894], ["Si", 0.6667, 0.3333, 0.3894], ["Si", 0.8333, 0.6667, 0.3894], ["Si", 0.8333, 0.1667, 0.3894], ["C", 0.1667, 0.6667, 0.3752], ["C", 0.3333, 0.0, 0.3752], ["C", 0.1667, 0.1667, 0.3752], ["C", 0.3333, 0.5, 0.3752], ["C", 0.5, 0.8333, 0.3752], ["C", 0.5, 0.3333, 0.3752], ["C", 0.6667, 0.6667, 0.3752], ["C", 0.8333, 0.0, 0.3752], ["C", 0.6667, 0.1667, 0.3752], ["C", 0.8333, 0.5, 0.3752], ["C", 0.0, 0.8333, 0.3752], ["C", 0.0, 0.3333, 0.3752], ["H", 0.1667, 0.6667, 0.3512], ["H", 0.3333, 0.0, 0.3512], ["H", 0.1667, 0.1667, 0.3512], ["H", 0.3333, 0.5, 0.3512], ["H", 0.5, 0.8333, 0.3512], ["H", 0.5, 0.3333, 0.3512], ["H", 0.6667, 0.6667, 0.3512], ["H", 0.8333, 0.0, 0.3512], ["H", 0.6667, 0.1667, 0.3512], ["H", 0.8333, 0.5, 0.3512], ["H", 0.0, 0.8333, 0.3512], ["H", 0.0, 0.3333, 0.3512], ["Si", 0.0019, 0.5024, 0.9991], ["Si", 0.1645, 0.8353, 0.0006], ["Si", 0.0023, 0.0043, 0.9986], ["Si", 0.1668, 0.332, 0.001], ["Si", 0.3357, 0.6719, 0.0006], ["Si", 0.3355, 0.1708, 0.9995], ["Si", 0.4989, 0.5018, 0.9999], ["Si", 0.6672, 0.836, 0.9993], ["Si", 0.5046, 0.0062, 0.0007], ["Si", 0.6652, 0.3374, 0.9983], ["Si", 0.8296, 0.6679, 0.0011], ["Si", 0.8357, 0.171, 0.9984], ["C", 0.1675, 0.67, 0.0138], ["C", 0.3333, 0.002, 0.0133], ["C", 0.1682, 0.1671, 0.0143], ["C", 0.3332, 0.5029, 0.0138], ["C", 0.5022, 0.8375, 0.0143], ["C", 0.4998, 0.336, 0.0139], ["C", 0.6647, 0.6684, 0.0141], ["C", 0.8347, 0.0024, 0.0129], ["C", 0.6695, 0.1726, 0.0133], ["C", 0.8339, 0.5017, 0.0133], ["C", 0.999, 0.8357, 0.0137], ["C", 0.0016, 0.3364, 0.0139], ["Si", 0.1666, 0.667, 0.0565], ["Si", 0.333, 0.0003, 0.0564], ["Si", 0.1668, 0.1664, 0.0565], ["Si", 0.3334, 0.5005, 0.0565], ["Si", 0.5007, 0.8341, 0.0566], ["Si", 0.4998, 0.3337, 0.0563], ["Si", 0.6661, 0.6668, 0.0565], ["Si", 0.8336, 0.0003, 0.0558], ["Si", 0.6675, 0.168, 0.056], ["Si", 0.8332, 0.4995, 0.0561], ["Si", 0.9998, 0.8339, 0.0564], ["Si", 0.9998, 0.3338, 0.0563], ["C", 0.1667, 0.5, 0.0706], ["C", 0.3333, 0.8333, 0.0706], ["C", 0.1667, 1.0, 0.0706], ["C", 0.3333, 0.3333, 0.0706], ["C", 0.5, 0.6667, 0.0706], ["C", 0.5, 0.1667, 0.0706], ["C", 0.6667, 0.5, 0.0706], ["C", 0.8333, 0.8333, 0.0706], ["C", 0.6667, 1.0, 0.0706], ["C", 0.8333, 0.3333, 0.0706], ["C", 0.0, 0.6667, 0.0706], ["C", 0.0, 0.1667, 0.0706], ["Si", 0.1667, 0.5, 0.1131], ["Si", 0.3333, 0.8333, 0.1131], ["Si", 0.1667, 1.0, 0.1131], ["Si", 0.3333, 0.3333, 0.1131], ["Si", 0.5, 0.6667, 0.1131], ["Si", 0.5, 0.1667, 0.1131], ["Si", 0.6667, 0.5, 0.1131], ["Si", 0.8333, 0.8333, 0.1131], ["Si", 0.6667, 1.0, 0.1131], ["Si", 0.8333, 0.3333, 0.1131], ["Si", 0.0, 0.6667, 0.1131], ["Si", 0.0, 0.1667, 0.1131], ["C", 0.1667, 0.6667, 0.1273], ["C", 0.3333, 0.0, 0.1273], ["C", 0.1667, 0.1667, 0.1273], ["C", 0.3333, 0.5, 0.1273], ["C", 0.5, 0.8333, 0.1273], ["C", 0.5, 0.3333, 0.1273], ["C", 0.6667, 0.6667, 0.1273], ["C", 0.8333, 0.0, 0.1273], ["C", 0.6667, 0.1667, 0.1273], ["C", 0.8333, 0.5, 0.1273], ["C", 0.0, 0.8333, 0.1273], ["C", 0.0, 0.3333, 0.1273], ["Si", 0.1667, 0.6667, 0.1697], ["Si", 0.3333, 0.0, 0.1697], ["Si", 0.1667, 0.1667, 0.1697], ["Si", 0.3333, 0.5, 0.1697], ["Si", 0.5, 0.8333, 0.1697], ["Si", 0.5, 0.3333, 0.1697], ["Si", 0.6667, 0.6667, 0.1697], ["Si", 0.8333, 0.0, 0.1697], ["Si", 0.6667, 0.1667, 0.1697], ["Si", 0.8333, 0.5, 0.1697], ["Si", 0.0, 0.8333, 0.1697], ["Si", 0.0, 0.3333, 0.1697], ["C", 1.0, 0.5, 0.1837], ["C", 0.1667, 0.8333, 0.1837], ["C", 0.0, 0.0, 0.1837], ["C", 0.1667, 0.3333, 0.1837], ["C", 0.3333, 0.6667, 0.1837], ["C", 0.3333, 0.1667, 0.1837], ["C", 0.5, 0.5, 0.1837], ["C", 0.6667, 0.8333, 0.1837], ["C", 0.5, 1.0, 0.1837], ["C", 0.6667, 0.3333, 0.1837], ["C", 0.8333, 0.6667, 0.1837], ["C", 0.8333, 0.1667, 0.1837], ["Si", 1.0, 0.5, 0.2263], ["Si", 0.1667, 0.8333, 0.2263], ["Si", 0.0, 0.0, 0.2263], ["Si", 0.1667, 0.3333, 0.2263], ["Si", 0.3333, 0.6667, 0.2263], ["Si", 0.3333, 0.1667, 0.2263], ["Si", 0.5, 0.5, 0.2263], ["Si", 0.6667, 0.8333, 0.2263], ["Si", 0.5, 1.0, 0.2263], ["Si", 0.6667, 0.3333, 0.2263], ["Si", 0.8333, 0.6667, 0.2263], ["Si", 0.8333, 0.1667, 0.2263], ["C", 0.1667, 0.6667, 0.2404], ["C", 0.3333, 0.0, 0.2404], ["C", 0.1667, 0.1667, 0.2404], ["C", 0.3333, 0.5, 0.2404], ["C", 0.5, 0.8333, 0.2404], ["C", 0.5, 0.3333, 0.2404], ["C", 0.6667, 0.6667, 0.2404], ["C", 0.8333, 0.0, 0.2404], ["C", 0.6667, 0.1667, 0.2404], ["C", 0.8333, 0.5, 0.2404], ["C", 0.0, 0.8333, 0.2404], ["C", 0.0, 0.3333, 0.2404], ["H", 0.1667, 0.6667, 0.2645], ["H", 0.3333, 0.0, 0.2645], ["H", 0.1667, 0.1667, 0.2645], ["H", 0.3333, 0.5, 0.2645], ["H", 0.5, 0.8333, 0.2645], ["H", 0.5, 0.3333, 0.2645], ["H", 0.6667, 0.6667, 0.2645], ["H", 0.8333, 0.0, 0.2645], ["H", 0.6667, 0.1667, 0.2645], ["H", 0.8333, 0.5, 0.2645], ["H", 0.0, 0.8333, 0.2645], ["H", 0.0, 0.3333, 0.2645], ["O", 0.2771, 0.9573, 0.9103], ["O", 0.8266, 0.6682, 0.9639], ["O", 0.6599, 0.8284, 0.9624], ["N", 0.9668, 0.9706, 0.711], ["Nd", 0.3324, 0.8353, 0.6894], ["O", 0.605, 0.7163, 0.8478], ["O", 0.0163, 0.0106, 0.9617], ["Hf", 0.8276, 0.8173, 0.68], ["O", 0.6084, 0.8727, 0.7897], ["N", 0.6806, 0.3787, 0.7097], ["Nd", 0.8208, 0.3434, 0.8773], ["O", 0.5117, 0.9944, 0.6524], ["N", 0.5119, 0.5649, 0.7728], ["O", 0.1752, 0.3284, 0.6517], ["Nd", 0.2214, 0.7468, 0.8263], ["O", 0.9767, 0.4774, 0.7154], ["O", 0.3149, 0.233, 0.9057], ["Hf", 0.4833, 0.3183, 0.6841], ["O", 0.903, 0.5978, 0.8995], ["O", 0.0002, 0.9649, 0.9017], ["N", 0.2871, 0.2043, 0.7114], ["Hf", 0.5552, 0.8606, 0.8692], ["O", 0.1994, 0.9453, 0.841], ["O", 0.5989, 0.2444, 0.8224], ["O", 0.2674, 0.6621, 0.779], ["N", 0.189, 0.8951, 0.72], ["N", 0.6668, 0.3304, 0.6544], ["O", 0.8829, 0.8908, 0.8262], ["O", 0.3393, 0.667, 0.8539], ["O", 0.6586, 0.7508, 0.7101], ["Hf", 0.5735, 0.0609, 0.8016], ["O", 0.5289, 0.8869, 0.7291], ["O", 0.492, 0.4868, 0.653], ["O", 0.7168, 0.0708, 0.8765], ["N", 0.1737, 0.8614, 0.657], ["Hf", 0.786, 0.3318, 0.7444], ["O", 0.8648, 0.6741, 0.7132], ["O", 0.3865, 0.2651, 0.7692], ["N", 0.83, 0.6612, 0.654], ["Nd", 0.0256, 0.2985, 0.6871], ["Hf", 0.6983, 0.7498, 0.8061], ["Nd", 0.7685, 0.9852, 0.7411], ["Hf", 0.6717, 0.5665, 0.7388], ["O", 0.7981, 0.7793, 0.7637], ["Nd", 0.8295, 0.0359, 0.9233], ["O", 0.1142, 0.3298, 0.7436], ["O", 0.3422, 0.6847, 0.9631], ["O", 0.7139, 0.5713, 0.8218], ["Hf", 0.0072, 0.8453, 0.7444], ["N", 0.7038, 0.437, 0.7699], ["N", 0.4648, 0.8183, 0.9096], ["O", 0.9785, 0.2992, 0.9041], ["Hf", 0.1127, 0.4201, 0.9355], ["O", 0.1663, 0.3209, 0.9643], ["O", 0.0216, 0.7231, 0.7824], ["O", 0.496, 0.5041, 0.9627], ["O", 0.6581, 0.8095, 0.6538], ["Hf", 0.4512, 0.719, 0.7578], ["O", 0.299, 0.5204, 0.9146], ["Nd", 0.4105, 0.1303, 0.8654], ["O", 0.8259, 0.165, 0.6532], ["Nd", 0.1277, 0.0719, 0.8164], ["Hf", 0.9702, 0.6574, 0.9404], ["O", 0.3491, 0.6655, 0.6542], ["O", 0.4698, 0.9512, 0.8398], ["O", 0.794, 0.1795, 0.7119], ["Hf", 0.1589, 0.0185, 0.6824], ["Hf", 0.3238, 0.3705, 0.7403], ["O", 0.4048, 0.0042, 0.7784], ["Hf", 0.3594, 0.8656, 0.9385], ["N", 0.3585, 0.2937, 0.8348], ["Hf", 0.5194, 0.6737, 0.9318], ["Hf", 0.1758, 0.0545, 0.9286], ["Hf", 0.5106, 0.3485, 0.9312], ["Hf", 0.3341, 0.0766, 0.7428], ["O", 0.9899, 0.4798, 0.6543], ["O", 0.5057, 0.0101, 0.9639], ["O", 0.1387, 0.0236, 0.7678], ["Nd", 0.8325, 0.7534, 0.8738], ["O", 0.7294, 0.1544, 0.7704], ["O", 0.6517, 0.3483, 0.962], ["O", 0.3309, 0.1696, 0.6524], ["O", 0.6931, 0.8061, 0.9026], ["O", 0.9542, 0.433, 0.7755], ["Hf", 0.6531, 0.1606, 0.6787], ["Hf", 0.5234, 0.3807, 0.8033], ["O", 0.9898, 0.9904, 0.6522], ["O", 0.966, 0.5272, 0.8387], ["Hf", 0.127, 0.5214, 0.7474], ["O", 0.156, 0.8314, 0.9617], ["N", 0.3182, 0.5954, 0.7201], ["Nd", 0.3795, 0.4842, 0.8681], ["N", 0.0141, 0.5162, 0.9595], ["O", 0.555, 0.5275, 0.9059], ["O", 0.4697, 0.1007, 0.7041], ["Hf", 0.8777, 0.5434, 0.8008], ["O", 0.847, 0.1788, 0.9624], ["Hf", 0.8506, 0.5181, 0.6802], ["O", 0.3403, 0.1754, 0.9621], ["O", 0.6009, 0.2879, 0.8982], ["N", 0.4919, 0.4774, 0.7109], ["Hf", 0.4792, 0.6277, 0.6842]]}, "definitions": "The barrier for holes is the channel's valence edge less the insulator's, and that for electrons is the insulator's conduction edge less the channel's. By our own rule, the glass's valence edge passes over one filled level for every 20 anions, which in oxides usually puts it 0.2 to 0.7 eV under the highest, and with nitrogen can put it further. Its conduction edge passes over up to as many empty levels that are spread over fewer than ten atoms.", "run_times": ["r²SCAN and HSE06 on the channel's crystal in our DFT code (8 atoms): 8 s on 16 vCPUs (Intel Xeon).", "melt, quench and vibrations of the glass with PET-MAD, 6 runs (99 atoms): 1,152 to 2,224 s each on 4 vCPUs (AMD EPYC, Intel Xeon).", "r²SCAN relaxation of the glass in our DFT code, 6 runs (99 atoms): 257 to 959 s each on 16 vCPUs (Intel Xeon).", "levels of the glass in our DFT code, once with HSE06 and twice with dielectric-dependent PBE0, 6 runs (99 atoms): 677 to 1,333 s each on 16 vCPUs (Intel Xeon).", "melt and quench of the insulator on the channel with PET-MAD, 10 runs (270 atoms): 769 to 2,527 s each on 16 vCPUs (AMD EPYC, Intel Xeon).", "r²SCAN relaxation of the stack in our DFT code, 10 runs (366 atoms): 341 to 886 s each on 16 vCPUs (Intel Xeon)."]}